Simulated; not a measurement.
{"formula": "Cs2GaSb2", "space_group": "Pnma", "property": "band gap under pressure", "method": {"name": "r²SCAN+rVV10, from cells of slightly less and more volume with the shape and atoms relaxed, at 0 K", "program": "dft", "known_error": "In our tests of r²SCAN on nine mostly stiff crystals without moments, the gap's dE/d ln V was on average 1.0 eV from the measured one and its dE/dP 7 meV per GPa, though a soft crystal's error per GPa can be many times that."}, "notes": ["The slopes leave out spin–orbit coupling, which can change them.", "The remaining notes are on the crystal's structure and ground state.", "Without spin–orbit coupling, a narrow gap in r²SCAN+rVV10 of a compound of Sb, Te, Hg or Tl can be too wide as well as too narrow."], "values": {"gap_slope_with_pressure_meV_per_GPa": -76.4, "gap_slope_with_log_volume_eV": 1.25, "least_direct_gap_slope_with_log_volume_eV": 1.28, "hydrostatic_bulk_modulus_GPa": 16.3}, "structure": {"cell": {"a": 18.035, "b": 11.115, "c": 8.343}, "sites": [["Cs", "8d", 0.1304, 0.0323, 0.1223], ["Cs", "8d", 0.138, 0.056, 0.6301], ["Ga", "4c", 0.4206, 0.25, 0.3607], ["Ga", "4c", 0.4219, 0.25, 0.8914], ["Sb", "4c", 0.0122, 0.25, 0.3723], ["Sb", "4c", 0.2804, 0.25, 0.3], ["Sb", "4c", 0.2815, 0.25, 0.952], ["Sb", "4c", 0.4961, 0.25, 0.6248]], "relaxed_in": "r²SCAN+rVV10", "starting_structure": "a measured one from the Crystallography Open Database"}, "ground_state": {"method": "r²SCAN+rVV10", "program": "dft", "energy_above_hull_meV_per_atom": 0, "band_gap_eV": 1.17, "band_gap_with_spin_orbit_eV": 1.16, "magnetic_order": "none"}, "notes_on_the_results": {"notes": ["With 2% less and more volume (steps of 0.02 in ln V), and the shape and atoms relaxed, the pressure changes by +0.34 and −0.31 GPa, which is a bulk modulus of 16.3 GPa. Each 1% of volume changes a by 0.34%, b by 0.41% and c by 0.25%.", "The r²SCAN+rVV10 gap changes by −26 meV when squeezed and by +24 meV when stretched, so dE/d ln V is 1.25 eV and dE/dP is −76.4 meV per GPa.", "The least direct gap changes by −27 meV when squeezed and by +25 meV when stretched, so its dE/d ln V is 1.28 eV and its dE/dP is −78.3 meV per GPa."]}, "run_times": {"this_property": ["r²SCAN+rVV10 relaxation in a fixed cell, 6 runs (40 atoms, 24 k-points): from 52 s (3 steps) to 3.4 min (4 steps) on 16 vCPUs (Intel Xeon), summing to 9.2 min.", "r²SCAN+rVV10 single point with band energies, 3 runs (40 atoms, 8 k-points, bands at 25 k-points): 43 to 73 s each on 16 vCPUs (Intel Xeon), summing to 2.9 min.", "Together these used 3.2 vCPU-hours."]}}